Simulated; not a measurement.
{"formula": "SrSiO3", "space_group": "Pm-3m", "property": "phonon spectrum", "method": {"name": "harmonic phonons by finite displacements in r²SCAN", "program": "The DFT code for the forces and phonopy 4.13 for the interpolation, with our own scripts for the force constants and sums", "known_error": "In our tests of r²SCAN on insulators without moments, the highest optical frequency at Γ, without any longitudinal shift, was typically 1.3% from the measured one (91 crystals) and the entropy at 298 K 1.2% (62), with nine in ten within about 6 and 4%, but one soft polar mode was 30% too low."}, "notes": ["The force constants are from frozen waves at 14 distinct wavevectors, on a superlattice that is at least 20 Å across.", "The LO–TO splitting is from Born charges and ε∞ found by perturbation theory with r²SCAN.", "The optical frequencies at Γ are without the shift of the longitudinal modes.", "The sums over the modes are given whether or not the crystal survives to each temperature, and leave out anharmonicity and thermal expansion.", "An instability between the calculated wavevectors could be missed, as could a weak one to a uniform strain.", "The Debye temperature is that of a Debye spectrum with the same mean frequency, and can lie far from the usual one, which rests on the sound waves.", "The dispersion's lines are in the reciprocal axes of the conventional cell, and run from Γ up to the wave that doubles the primitive cell. A point with * is interpolated, which is least sure for the lowest branches, and can make a real mode imaginary. At ζ = 0 the longitudinal modes have their shift for that direction.", "The remaining notes are on the crystal's structure and ground state.", "The gap in r²SCAN is typically 20 to 30% too narrow, by our tests."], "caution": "The crystal's structure or ground state is in some doubt; see the notes after the results.", "values": {"has_imaginary_modes": false, "highest_frequency_cm-1": 829, "optical_frequencies_at_gamma_cm-1": [255, 255, 255, 342, 342, 342, 399, 399, 399, 635, 635, 635], "highest_longitudinal_frequency_at_gamma_cm-1": 783, "frequencies_at_zone_boundary_cm-1": {"M": [164, 164, 169, 254, 315, 321, 384, 384, 445, 445, 580, 582, 599, 599, 778], "X": [168, 168, 229, 282, 282, 353, 363, 363, 431, 431, 432, 617, 617, 692, 698], "R": [200, 200, 200, 226, 226, 226, 291, 291, 541, 541, 541, 557, 557, 557, 829]}, "dispersion_cm-1": {"(ζ, 0, 0)": {"ζ = 0": [0, 0, 0, 255, 255, 270, 342, 342, 399, 399, 399, 618, 635, 635, 784], "ζ = 1/8*": [72, 72, 89, 259, 259, 283, 345, 345, 403, 403, 404, 622, 632, 632, 778], "ζ = 1/4": [126, 126, 162, 271, 271, 314, 349, 349, 413, 413, 416, 627, 627, 634, 762], "ζ = 3/8*": [157, 157, 212, 279, 279, 343, 357, 357, 425, 425, 427, 620, 620, 658, 734], "ζ = 1/2": [168, 168, 229, 282, 282, 353, 363, 363, 431, 431, 432, 617, 617, 692, 698]}, "(ζ, ζ, 0)": {"ζ = 0": [0, 0, 0, 255, 255, 270, 342, 342, 399, 399, 399, 618, 635, 635, 784], "ζ = 1/8*": [63, 98, 140, 264, 265, 277, 348, 361, 393, 406, 421, 616, 627, 630, 782], "ζ = 1/4": [115, 154, 194, 275, 297, 326, 368, 372, 411, 423, 469, 578, 617, 638, 780], "ζ = 3/8*": [150, 168, 178, 273, 316, 338, 374, 400, 417, 439, 528, 581, 596, 629, 779], "ζ = 1/2": [164, 164, 169, 254, 315, 321, 384, 384, 445, 445, 580, 582, 599, 599, 778]}, "(ζ, ζ, ζ)": {"ζ = 0": [0, 0, 0, 255, 255, 270, 342, 342, 399, 399, 399, 618, 635, 635, 784], "ζ = 1/8": [92, 92, 167, 268, 268, 281, 363, 363, 382, 425, 425, 614, 614, 630, 788], "ζ = 1/4": [154, 154, 179, 276, 276, 332, 398, 402, 402, 472, 472, 565, 565, 625, 807], "ζ = 3/8": [184, 189, 189, 254, 254, 264, 354, 354, 499, 515, 515, 554, 554, 587, 824], "ζ = 1/2": [200, 200, 200, 226, 226, 226, 291, 291, 541, 541, 541, 557, 557, 557, 829]}}, "density_of_states": {"bin_width_cm-1": 50, "percent_of_modes": [0, 1, 3, 16, 1, 11, 10, 14, 8, 6, 5, 10, 8, 1, 0, 4, 2]}, "mean_frequency_cm-1": 405, "mean_frequency_by_element_cm-1": {"Sr": 187, "Si": 428, "O": 470}, "debye_temperature_of_the_mean_frequency_K": 777, "widest_gap_cm-1": 0, "zero_point_energy_meV_per_atom": 75.4, "vibrational_free_energy_meV_per_atom": {"50 K": 75, "100 K": 75, "200 K": 69, "298 K": 57, "600 K": -15, "1000 K": -164}, "vibrational_entropy_J_per_K_mol_atoms": {"50 K": 0.3, "100 K": 2.4, "200 K": 8.8, "298 K": 15.1, "600 K": 29.6, "1000 K": 41.7}, "isochoric_heat_capacity_J_per_K_mol_atoms": {"50 K": 1.2, "100 K": 5.4, "200 K": 13.5, "298 K": 18.0, "600 K": 22.8, "1000 K": 24.1}, "isochoric_specific_heat_at_298_K_J_per_g_K": 0.551, "mean_on_site_force_constant_N_per_m": {"Sr": 209, "Si": 339, "O": 232}, "rms_displacement_along_one_axis_at_298_K_Å": {"Sr": 0.056, "Si": 0.053, "O": 0.063}, "rms_displacement_along_one_axis_at_0_K_Å": {"Sr": 0.034, "Si": 0.04, "O": 0.051}}, "measured": ["Measured on SrSiO3 (C2/c): heat capacity 20.815 cal/(mol K) (298 K).", "Measured on SrSiO3 (C2/c): heat capacity 88.5 J/(mol K), or 17.7 J/(K·mol of atoms) (298 K).", "Measured on SrSiO3 (C2/c): heat capacity 21.16 cal/(mol K), or 17.71 J/(K·mol of atoms) (298 K).", "Measured on SrSiO3 (C2/c): standard entropy 96.6 J/(mol K) (298 K).", "Measured on SrSiO3 (C2/c): standard entropy 19.3 J/(K·mol of atoms) (298 K)."], "structure": {"cell": {"a": 3.658}, "sites": [["Sr", "1a", 0, 0, 0], ["Si", "1b", 0.5, 0.5, 0.5], ["O", "3c", 0, 0.5, 0.5]], "relaxed_in": "r²SCAN", "starting_structure": "a calculated one from the Materials Project"}, "ground_state": {"method": "r²SCAN", "program": "dft", "energy_above_hull_meV_per_atom": 278, "magnetic_order": "none"}, "notes_on_the_results": {"notes": ["The zone's boundary is listed only where a wave doubles the cell. The softest mode there has 88% of its kinetic energy on Sr. Sr moves furthest.", "The spectrum has no gap wider than 6 cm⁻¹.", "The remaining notes are on the crystal's structure and ground state.", "The crystal lies 278 meV per atom above another structure of this formula, a measured one (COD 2006166) in space group C2/c."]}, "run_times": {"this_property": ["r²SCAN single point, 10 runs: from 1 s (5 atoms, 8×8×8 k-mesh) to 20 s (10 atoms, 256 k-points) on 4 vCPUs (AMD EPYC), summing to 2.3 min.", "r²SCAN single point, 29 runs: from 7 s (20 atoms, 128 k-points) to 32 s (40 atoms, 64 k-points) on 16 vCPUs (AMD EPYC), summing to 7.7 min.", "r²SCAN DFPT permittivity and Born charges with their ground state (5 atoms, 256 k-points, 256-point k-mesh for the field's response in a reduced basis): 23 s on 4 vCPUs (AMD EPYC).", "phonopy, phonon spectrum and thermal properties from given force constants (5 atoms): 4 s on 4 vCPUs (AMD EPYC).", "phonopy, phonon density of states from given force constants (5 atoms): 4 s on 4 vCPUs (AMD EPYC).", "phonopy, phonon dispersion from given force constants (5 atoms): 5 s on 4 vCPUs (AMD EPYC).", "Together these used 2.2 vCPU-hours."]}}